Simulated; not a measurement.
{"formula": "LaMg2PtSn", "space_group": "I4mm", "property": "Mössbauer parameters", "of": {"nucleus": "119Sn"}, "method": {"name": "r²SCAN", "program": "dft", "known_error": "In our tests its isomer shifts missed 27 measured ones by 0.12 mm/s on average, and its splittings were typically a quarter off, and too large for tin(II)."}, "notes": ["The parameters are for atoms at rest. Velocities are for the γ ray of 23.87 keV. The splitting has the sign of eQVzz, for the excited level's tabulated quadrupole moment Q of −132 mb (Stone, IAEA, INDC(NDS)-0833, 2021).", "The isomer shift is against CaSnO₃ or SnO₂, from the density at the nucleus by a straight line that is fitted to the measured shifts of 27 sites. How well it ranks similar crystals hasn't been tested.", "Spin–orbit coupling is left out, which can move the gradients at and beside Pt and Sn. In our tests it moved some heavy elements' by next to nothing, and Bi's in Bi₂Se₃ by over half."], "structure": {"cell": {"a": 4.412, "c": 12.284}, "sites": [["La", "2a", 0, 0, 0], ["Mg", "4b", 0, 0.5, 0.2388], ["Pt", "2a", 0, 0, 0.6139], ["Sn", "2a", 0, 0, 0.3955]], "relaxed_in": "r²SCAN", "starting_structure": "a calculated one from the Open Quantum Materials Database"}, "values": {"sites": {"Sn": {"isomer_shift_mm_per_s": 1.83, "quadrupole_splitting_mm_per_s": -0.68, "Vzz_1e21_V_per_m2": 8.23, "asymmetry": 0, "Vzz_axis": "along c (towards a neighbouring Pt)"}}}, "ground_state": {"method": "r²SCAN", "program": "dft", "energy_above_hull_meV_per_atom": 36, "magnetic_order": "none"}, "notes_on_the_results": {"notes": ["By Löwdin's projections, Sn's valence shell holds 1.54 s and 3.72 p electrons, of which the p orbital along the axis of Vzz holds 1.19 electrons, and the two across it 1.27 each on average. These counts move charge from anions to cations, so they compare only between sites with like neighbours, and to about 0.03 electron. In our tests an imbalance of under 0.2 electron followed the gradient poorly. In a few test crystals an s electron was worth about +3.6 mm/s of shift, and a p electron −0.4."]}, "run_times": {"this_property": ["r²SCAN single point with electric field gradients (5 atoms, 4,000 k-points): 16 s on 16 vCPUs (AMD EPYC).", "r²SCAN single point with electric field gradients (5 atoms, 1,600 k-points): 24 s on 4 vCPUs (AMD EPYC).", "r²SCAN single point (5 atoms, 800 k-points): 20 s on 4 vCPUs (AMD EPYC).", "Together these used 7.2 vCPU-minutes."]}}